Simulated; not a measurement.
{"formula": "NbFeSb", "space_group": "F-43m", "property": "the elastic constants, and the bulk, shear and Young's moduli, in HSE06+D3", "method": {"name": "small strains in HSE06, starting from the crystal as relaxed in HSE06+D3", "program": "dft", "run_in": "HSE06+D3", "as_run": ["The DFT code strained the relaxed crystal in HSE06+D3. Its stresses are corrected for a coarse k-mesh by runs of r²SCAN+rVV10."], "in_general": "The crystal is relaxed in HSE06, with D3 dispersion if its ground state is in HSE06+D3 or has layers, chains or molecules, and strained slightly along each independent direction, in its magnetic order. Each cell's atoms are relaxed on a coarse k-mesh, and r²SCAN's change of stress on a fine one corrects for that, except in magnetic, correlated or nearly gapless insulators. The moduli are Hill's means at 0 K. The DFT code relaxes the crystal and each strained cell's atoms, and gives the stresses. Our own scripts combine them and fit the constants."}, "notes": ["The DFT code strained the relaxed crystal in HSE06+D3. Its stresses are corrected for a coarse k-mesh by runs of r²SCAN+rVV10."], "structure": {"cell": {"a": 5.803}, "sites": [["Nb", "4a", 0, 0, 0], ["Fe", "4c", 0.25, 0.25, 0.25], ["Sb", "4b", 0.5, 0.5, 0.5]], "relaxed_in": "HSE06+D3", "starting_structure": "a calculated one from the Materials Project"}, "values": {"bulk_modulus_in_HSE06+D3_in_GPa": 212, "shear_modulus_in_HSE06+D3_in_GPa": 105, "Young's_modulus_in_HSE06+D3_in_GPa": 270}, "notes_on_the_results": {"notes": ["Elastic constants in GPa (atoms relaxed under strains of about 1%): C₁₁ = 409, C₁₂ = 114, C₄₄ = 83.2.", "A polycrystal, by Hill's mean: bulk modulus 212 GPa, shear modulus 105 GPa, Young's modulus 270 GPa, Poisson's ratio 0.29.", "Held at HSE06+D3's lattice and not its own, and with its atoms relaxed, r²SCAN+rVV10 gives a bulk modulus of 232 GPa and a shear modulus of 106 GPa."]}, "run_times": {"this_calculation": ["r²SCAN+rVV10 relaxation in a fixed cell for the elastic constants, 3 runs (3 atoms, 1,024 k-points): from 4 s (1 step) to 12 s (3 steps) on 4 vCPUs (AMD EPYC), summing to 28 s.", "HSE06+D3 relaxation in a fixed cell for the elastic constants, 2 runs (3 atoms, 6×6×6 k-mesh): 13 s (3 steps) and 18 s (2 steps) on 16 vCPUs.", "r²SCAN+rVV10 single point for the elastic constants, 4 runs (3 atoms): from 4 s (6×6×6 k-mesh) to 7 s (1,024 k-points) on 4 vCPUs (AMD EPYC), summing to 22 s.", "Together these used 12 vCPU-minutes."]}}